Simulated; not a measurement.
{"formula": "MnNi4Si", "space_group": "C2/m", "property": "relaxed structure and formation energy", "method": {"name": "r²SCAN", "program": "dft", "known_error": "On magnetic metals in our tests, it missed measured formation enthalpies by 0.08 eV per atom and volumes by 2% on average. Its competing phases and elements may have used any of our builds. Put on one zero, their energies agreed within 0.13 meV per atom in nine of ten, but about one magnetic run in fifty ended in another state."}, "notes": ["A learned potential took the relaxation's first steps, and DFT finished it. No distortion of lower symmetry was looked for, except any that an order of spins or orbitals brings, so the crystal may be unstable against one.", "The hull is built from a list of measured and predicted phases of these elements, in the same method. Most of those were relaxed by a learned potential and then loosely by DFT, which in a few left the potential's cell as it was.", "In our tests the cohesive energies of 22 transition metals missed by 0.4 eV per atom on average, and a compound carries its elements' errors in proportion.", "The states at the Fermi level are averaged over about 0.1 eV.", "A label such as Ni1 counts that element's sites, in the structure's order.", "The formation energy is relative to antiferromagnetic δ-Mn (lower in r²SCAN than its usual form), ferromagnetic fcc Ni and diamond Si.", "Our list of phases has no other structure of this formula, so none was compared.", "r²SCAN can give a metal moments that are too large, or that the real one lacks, and can choose the wrong order."], "values": {"formation_energy_eV_per_atom": -0.315, "energy_above_hull_meV_per_atom": 82, "cohesive_energy_eV_per_atom": 4.73, "band_gap_eV": 0.0, "states_at_fermi_level_per_eV_per_atom": 0.48, "unenhanced_sommerfeld_coefficient_mJ_per_K2_per_mol_of_atoms": 1.14, "density_g_per_cm3": 8.05, "volume_Å3_per_atom": 10.92, "magnetic_order": "antiferromagnetic", "kind_of_order_is_decided_in_this_method": true, "net_moment_μB_per_formula_unit": 0.0, "dimensions_of_bonding": 3, "is_polar": false, "nearest_neighbours_Å": {"Ni–Si": 2.43, "Mn–Ni": 2.46}, "neighbours": {"Mn": "10 Ni (4 at 2.46, 4 at 2.49 and 2 at 2.53 Å) and 2 Si at 2.56 Å [cuboctahedron]", "Ni1": "3 Si (2 at 2.43 and 1 at 2.54 Å), 7 Ni at 2.46 to 2.63 Å and 2 Mn at 2.49 Å [cuboctahedron]", "Ni2": "2 Si at 2.46 Å, 3 Mn (2 at 2.46 and 1 at 2.53 Å) and 7 Ni at 2.48 to 2.63 Å [cuboctahedron]", "Si": "10 Ni (4 at 2.43, 4 at 2.46 and 2 at 2.54 Å) and 2 Mn at 2.56 Å [cuboctahedron]"}, "shortest_distances_of_other_pairs_Å": {"Mn–Mn": 3.39, "Si–Si": 3.39}, "lowest_mixture_of_other_formulas": [{"formula": "Mn6Ni16Si7", "space_group": "Fm-3m", "share_of_atoms": 0.42, "formation_energy_eV_per_atom": -0.518, "structure_is_from": "the Materials Project"}, {"formula": "MnNi3", "space_group": "Pm-3m", "share_of_atoms": 0.319, "formation_energy_eV_per_atom": -0.203, "structure_is_from": "the Materials Project"}, {"formula": "Ni3Si", "space_group": "Pm-3m", "share_of_atoms": 0.261, "formation_energy_eV_per_atom": -0.437, "structure_is_from": "the Materials Project"}], "energy_above_that_mixture_meV_per_atom": 82}, "structure": {"cell": {"a": 7.931, "b": 3.393, "c": 5.121, "beta": 107.97}, "sites": [["Mn", "2a", 0, 0, 0], ["Ni", "4i", 0.3361, 0, 0.6602], ["Ni", "4i", 0.3358, 0, 0.173], ["Si", "2c", 0, 0, 0.5]], "relaxed_in": "r²SCAN", "before_relaxation": {"source": "a calculated one from the Alexandria database", "space_group": "C2/m", "cell": {"a": 7.92, "b": 3.478, "c": 5.074, "beta": 107.87}, "sites": [["Mn", "2a", 0, 0, 0], ["Ni", "4i", 0.3348, 0, 0.6632], ["Ni", "4i", 0.3359, 0, 0.1695], ["Si", "2c", 0, 0, 0.5]]}}, "run_times": {"relaxation_and_ground_state": ["The learned potential PET-OMat, first guess at the structure, which DFT may not use (6 atoms): 7 s on 4 vCPUs (AMD EPYC).", "r²SCAN single point, 5 runs (6 atoms, spin-polarised): from 13 s (162 k-points) to 21 s (576 k-points, light settings) on 4 vCPUs (AMD EPYC), summing to 87 s.", "r²SCAN single point, 10 runs (spin-polarised): from 7 s (12 atoms, 288 k-points, light settings) to 49 s (24 atoms, 200 k-points, light settings) on 16 vCPUs (AMD EPYC), summing to 3.1 min.", "r²SCAN relaxation, 2 runs (spin-polarised, 6 steps): 15 s (6 atoms, 576 k-points) and 24 s (12 atoms, 288 k-points) on 16 vCPUs (AMD EPYC).", "r²SCAN single point with band energies (12 atoms, 640 k-points, bands at 444 k-points, spin-polarised): 40 s on 16 vCPUs (AMD EPYC).", "Together these used 77 vCPU-minutes."]}}